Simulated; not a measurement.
{"material": "amorphous Ga₇₅Mg₂₅ oxide", "family": "amorphous oxide semiconductors", "design": {"base": "Ga", "second": "Mg", "second_percent": 25, "third": null, "third_percent": 0, "fourth": null, "fourth_percent": 0}, "nominal_atomic_percent": {"Ga": 31.58, "Mg": 10.53, "O": 57.89}, "method": "One cell of this glass, which learned potentials quenched from the melt and DFT then relaxed. One cell's values scatter about the glass's. Springs kept the hot anions from pairing. So fast a quench leaves more disorder than a real glass has, and the composition may really crystallise or unmix. VASP then calculated the cells in r²SCAN+rVV10 at one k-point, without spin. A cell counts as relaxed if no force is over 0.15 eV/Å. A learned potential proposes how the ions follow a strain or a field, and directions in which it slides are pinned. That can leave one cell's modulus a fifth too high. The moduli are Voigt's averages, an upper bound. Neighbours are counted within 1.32 times the cation's usual distance to its three nearest anions, and their means are over the cations. The mean bond length averages each kind of bond's median. The formation energy is from the elements' crystals and molecules, whose runs had their own cutoff and k-meshes, with no correction. The electrons' responses are plain r²SCAN's. The spectrum is of independent electrons on a finer mesh, with the empty bands raised by HSE06's shift. Tauc's line is fitted where α is 30,000 to 200,000 per cm, and no gap is given where it ends well below the cells' lowest transitions. The index is at 633 nm, from ε∞ in a finite field, with that spectrum's dispersion.", "check_against_measurements": {"summary": "Against measurements on dense films and bulk glasses of oxides and oxynitrides, this method's mean error, and its root-mean-square error in a change, were: density 1% low and 5% (45 cases); Young's modulus 18% low and 21% (29 cases); index 1% high and 3% (34 cases); dielectric constant κ 3% low and 37% (76 cases); Tauc gap 13% low and 23% (31 cases, and 1 with no value). Over amorphous materials of all sorts, they were 1% high and 2% for 50 bond lengths, and 1% high and 13% for 53 coordination numbers. No formation energy or thermal conductivity was compared.", "properties": {"density": {"bar": "met", "least_change_taken_as_resolved": "12%"}, "Young's modulus": {"bar": "missed, with an error in a change of 21% (23% among films), against a bar of 11% and 64% for predicting no change", "least_change_taken_as_resolved": "26%"}, "refractive index": {"bar": "missed, with an error in a change of 4.1% among films, against a bar of 3.5% and 19% for predicting no change", "least_change_taken_as_resolved": "7%"}, "dielectric constant κ": {"bar": "missed, with an error in a change of 37% (45% among films), against a bar of 15% and 90% for predicting no change", "least_change_taken_as_resolved": "57%"}, "mean bond length": {"bar": "missed, with an error in a change of 2.7% among films, against a bar of 2% and 22% for predicting no change", "least_change_taken_as_resolved": "4%"}, "mean coordination number": {"bar": "missed, with an error in a change of 13% (15% among films), against a bar of 10% and 69% for predicting no change", "least_change_taken_as_resolved": "17%"}}}, "atoms_in_the_cell": {"Ga": 32, "Mg": 11, "O": 59}, "density_g_per_cm3": 4.855, "youngs_modulus_gpa": 109.435, "mean_coordination": 4.651, "mean_bond_length_angstrom": 1.937, "formation_energy_ev_per_atom": -2.224, "bulk_modulus_gpa": 85.16, "shear_modulus_gpa": 42.554, "failures": [], "structure_from_the_learned_potential": {"cubic_cell_side_angstrom": 10.614, "positions_angstrom": {"Ga": [[1.679, 6.337, 7.863], [1.351, 7.078, 1.014], [5.492, 3.669, 3.97], [8.377, 10.44, 5.251], [3.487, 1.825, 9.466], [10.132, 8.802, 9.908], [5.337, 6.954, 4.151], [8.851, 6.823, 1.173], [3.299, 10.332, 0.601], [1.59, 10.1, 8.111], [8.777, 4.198, 4.871], [8.873, 6.268, 6.844], [8.239, 3.84, 0.605], [8.443, 7.671, 4.152], [9.243, 0.598, 7.994], [5.308, 8.681, 1.661], [8.384, 3.34, 8.221], [5.727, 2.103, 1.205], [4.619, 5.177, 9.276], [1.591, 4.504, 5.075], [10.095, 9.529, 2.663], [7.889, 10.393, 0.324], [2.863, 10.311, 3.567], [3.368, 8.944, 6.066], [3.244, 5.33, 2.694], [1.74, 7.415, 3.937], [5.533, 2.938, 7.136], [6.332, 8.391, 6.63], [3.163, 1.587, 6.102], [6.039, 5.53, 1.258], [8.446, 1.765, 2.848], [2.074, 4.054, 10.608]], "Mg": [[0.542, 1.595, 1.255], [5.547, 0.595, 4.294], [6.184, 0.227, 8.103], [3.756, 8.335, 9.122], [6.866, 7.819, 9.408], [4.208, 5.775, 6.449], [2.933, 2.404, 2.834], [0.492, 1.642, 5.25], [10.165, 5.817, 9.556], [1.01, 2.847, 8.135], [0.134, 4.376, 2.476]], "O": [[1.601, 0.878, 6.99], [5.494, 8.924, 8.319], [10.425, 6.594, 7.739], [9.534, 9.121, 4.575], [2.603, 5.736, 0.989], [6.993, 10.131, 6.423], [8.8, 8.115, 2.407], [2.372, 8.531, 7.542], [2.291, 1.309, 4.349], [7.507, 7.248, 7.513], [3.45, 6.425, 8.53], [4.618, 1.053, 0.159], [1.056, 7.797, 9.984], [4.97, 2.078, 2.888], [2.21, 5.973, 6.098], [7.46, 0.562, 3.874], [3.821, 8.593, 0.54], [5.485, 5.277, 4.92], [4.595, 9.874, 2.946], [4.908, 4.591, 2.321], [2.237, 0.457, 1.881], [5.92, 7.117, 2.367], [10.481, 3.546, 4.452], [6.686, 9.045, 0.488], [3.509, 6.985, 3.491], [9.748, 10.023, 0.695], [1.714, 2.195, 9.896], [10.46, 5.868, 1.022], [9.472, 2.957, 1.632], [1.058, 5.768, 3.62], [8.823, 7.478, 10.06], [6.785, 8.023, 4.753], [6.996, 2.189, 7.902], [9.809, 2.24, 8.561], [9.465, 0.951, 6.181], [7.871, 5.391, 1.656], [1.879, 3.166, 6.353], [1.191, 4.766, 9.079], [5.756, 6.276, 10.211], [8.67, 4.534, 9.582], [10.147, 0.777, 2.98], [5.044, 2.459, 5.426], [6.433, 3.594, 0.429], [4.114, 10.551, 5.609], [8.981, 6.11, 4.937], [2.847, 10.412, 9.418], [3.829, 3.697, 10.031], [3.023, 4.014, 3.96], [7.414, 1.253, 1.29], [10.427, 9.838, 8.446], [5.249, 4.626, 7.644], [8.563, 4.391, 6.718], [4.664, 7.655, 5.941], [1.592, 3.3, 1.662], [4.298, 1.654, 7.813], [1.012, 8.336, 2.378], [7.91, 10.532, 9.101], [7.549, 3.324, 3.818], [2.066, 9.036, 4.71]]}}, "structure_relaxed_by_dft": {"cubic_cell_side_angstrom": 10.559, "positions_angstrom": {"Ga": [[1.638, 6.403, 7.763], [1.377, 7.102, 1.042], [5.127, 3.663, 3.971], [8.264, 10.326, 5.217], [3.47, 1.823, 9.415], [10.082, 8.819, 9.86], [5.285, 6.893, 4.138], [8.806, 6.783, 1.172], [3.268, 10.272, 0.593], [1.537, 10.131, 8.025], [8.83, 4.123, 4.887], [8.822, 6.278, 6.789], [8.218, 3.79, 0.624], [8.395, 7.6, 4.107], [9.1, 0.64, 7.931], [5.25, 8.604, 1.671], [8.368, 3.366, 8.215], [5.694, 2.116, 1.211], [4.627, 5.16, 9.217], [1.664, 4.385, 5.067], [10.082, 9.47, 2.704], [7.846, 10.35, 0.361], [2.794, 10.21, 3.553], [3.351, 8.906, 6.073], [3.115, 5.287, 2.615], [1.755, 7.262, 4.111], [5.552, 2.91, 7.112], [6.252, 8.335, 6.617], [3.183, 1.63, 6.071], [6.016, 5.485, 1.256], [8.425, 1.725, 2.873], [2.047, 4.083, 10.492]], "Mg": [[0.541, 1.598, 1.103], [5.508, 0.572, 4.276], [6.075, 0.222, 8.1], [3.668, 8.272, 9.092], [6.821, 7.824, 9.376], [4.142, 5.693, 6.45], [2.876, 2.311, 2.753], [0.38, 1.39, 5.016], [10.117, 5.853, 9.502], [1.045, 2.856, 8.029], [0.132, 4.334, 2.412]], "O": [[1.538, 1.003, 6.911], [5.397, 8.865, 8.296], [10.35, 6.675, 7.699], [9.495, 9.03, 4.606], [2.615, 5.749, 0.872], [6.876, 10.094, 6.399], [8.744, 8.111, 2.378], [2.296, 8.503, 7.522], [2.269, 1.302, 4.329], [7.458, 7.23, 7.499], [3.436, 6.365, 8.376], [4.586, 1.043, 0.18], [1.069, 7.819, 9.944], [4.906, 2.033, 2.877], [2.08, 6.092, 5.899], [7.393, 0.418, 3.762], [3.744, 8.512, 0.555], [5.422, 5.222, 4.924], [4.531, 9.799, 2.948], [4.814, 4.561, 2.256], [2.176, 0.456, 1.859], [5.926, 7.061, 2.372], [0.023, 3.459, 4.559], [6.61, 9.028, 0.502], [3.49, 6.936, 3.445], [9.738, 10.054, 0.731], [1.679, 2.198, 9.822], [10.431, 5.859, 1.006], [9.506, 2.898, 1.584], [1.199, 5.613, 3.465], [8.775, 7.488, 10.018], [6.752, 7.94, 4.758], [7.028, 2.157, 7.875], [9.789, 2.243, 8.512], [9.345, 0.939, 6.111], [7.854, 5.334, 1.695], [2.33, 3.376, 6.52], [1.156, 4.788, 8.962], [5.719, 6.289, 10.168], [8.637, 4.564, 9.569], [10.138, 0.773, 3.105], [5.034, 2.398, 5.415], [6.396, 3.601, 0.399], [4.084, 10.501, 5.608], [9.029, 6.055, 4.879], [2.798, 10.376, 9.354], [3.806, 3.681, 9.944], [3.101, 3.91, 3.93], [7.407, 1.315, 1.268], [10.334, 9.847, 8.384], [5.322, 4.615, 7.608], [8.582, 4.397, 6.71], [4.601, 7.577, 5.919], [1.625, 3.315, 1.626], [4.357, 1.591, 7.812], [1.023, 8.272, 2.472], [7.825, 10.444, 9.073], [7.694, 3.214, 3.814], [2.017, 8.978, 4.749]]}}, "run_times": ["melt and quench on the learned potential PET-MAD-S 1.6 (with VASP's single points, to correct its pressure), 6 runs (100 to 102 atoms): 1,532 to 4,631 s each on 16 vCPUs (AMD EPYC, Intel Xeon).", "r²SCAN+rVV10 relaxation in VASP, 6 runs (100 to 102 atoms): 476 to 1,384 s each on 16 vCPUs (AMD EPYC, Intel Xeon).", "r²SCAN response to a field in VASP, 4 runs (100 to 102 atoms): 1,051 to 2,245 s each on 16 vCPUs (AMD EPYC, Intel Xeon).", "r²SCAN+rVV10 force constants in VASP, 4 runs (100 to 102 atoms): 1,199 to 1,836 s each on 16 vCPUs (AMD EPYC, Intel Xeon).", "r²SCAN+rVV10 elastic constants in VASP, 6 runs (100 to 102 atoms): 1,462 to 4,008 s each on 16 vCPUs (AMD EPYC, Intel Xeon).", "HSE06 levels in VASP, 4 runs (100 to 102 atoms): 280 to 324 s each on 16 vCPUs (AMD EPYC, Intel Xeon).", "r²SCAN optical spectrum in VASP, 4 runs (100 to 102 atoms): 1,299 to 2,765 s each on 16 vCPUs (AMD EPYC, Intel Xeon)."]}